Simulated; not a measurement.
{"formula": "BaZn3", "space_group": "Pmmn", "property": "phonon-limited electrical resistivity", "method": {"name": "Harmonic phonons and their coupling to the electrons by linear response in r²SCAN, without spin–orbit coupling, and then the Boltzmann equation, whose result our own script scales to the converged plasma energy", "program": "dft", "known_error": "In our tests it gave 0.35 to 1.6 times the measured resistivities of 37 compounds, and typically 0.85 times."}, "notes": ["The mesh of phonons stands for a supercell 11 Å wide. The electrons' smearing of 0.4 eV, with which the phonons were calculated, can hide a weak charge-density wave. For the sums over the Fermi surface, the phonons and their coupling were interpolated onto a much denser mesh.", "The resistivity that is given without an axis is the inverse of the conductivity's mean over directions, the mean free path is a mean too, and the plasma energy a root mean square.", "In our tests on 20 superconductors, λ in r²SCAN was typically 1.5 times the value inferred from experiment."], "caution": "Some of these results are doubtful; see the notes after them.", "values": {"resistivity_300K_microohm_cm": 44, "resistivity_by_axis_300K_microohm_cm": {"a": 28, "b": 35, "c": 210}, "resistivity_rise_300K_percent_per_K": 0.34, "resistivity_77K_microohm_cm": 9.4, "resistivity_of_8nm_wire_along_best_of_three_axes_300K_microohm_cm": 40, "current_weighted_mean_free_path_300K_nm": 3.9, "drude_lifetime_300K_fs": 5.9, "electronic_thermal_conductivity_by_wiedemann_franz_300K_W_per_m_K": 17, "plasma_energy_eV": 4.4, "plasma_energy_by_axis_eV": {"a": 5.4, "b": 4.8, "c": 2.0}, "root_mean_square_fermi_speed_1e6_m_per_s": 0.54, "states_of_both_spins_at_fermi_level_per_eV_per_atom": 0.6, "electron_phonon_coupling_lambda": 0.74, "transport_electron_phonon_coupling": 0.72, "phonon_energy_below_which_half_of_the_transport_coupling_lies_meV": 8.4, "phonon_energy_below_which_half_of_the_resistivity_at_77K_lies_meV": 8.0}, "structure": {"origin_choice": 2, "cell": {"a": 4.339, "b": 7.035, "c": 6.381}, "sites": [["Ba", "2a", 0.25, 0.25, 0.1009], ["Zn", "2b", 0.25, 0.75, 0.3596], ["Zn", "4e", 0.25, 0.0545, 0.5966]], "relaxed_in": "r²SCAN", "starting_structure": "a calculated one from the Open Quantum Materials Database"}, "ground_state": {"method": "r²SCAN", "program": "dft", "energy_above_hull_meV_per_atom": 20, "magnetic_order": "none"}, "notes_on_the_results": {"notes": ["In μΩ cm, the resistivity is 1207 times the transport coupling, λ_tr, over the square of the plasma energy in eV, times 0.99 for how fully 300 K excites the phonons, and times 0.97 for the rest: the current favours the states that scatter least, and the bands change within kT of the Fermi level. The rise with temperature and the value at 77 K are by Ziman's formula, which at 77 K lay 10 to 80% above the full Boltzmann equation in our tests.", "The wire is a square one along a, the best of three directions at right angles, whose walls scatter every electron diffusely. Wires in other directions may differ: in our two tests on cubic metals, they gave up to 7% more in NiAl, and about twice as much in ReO₃.", "The mean free path isn't scaled to the converged plasma energy, and its convergence with the mesh for the Fermi surface wasn't checked. With an eighth of the points on the mesh for the Fermi surface, the resistivity comes out within 1%, and the wire's differs by 1%. The full mesh's density of states is within 3% of the converged one. The phonons' own mesh wasn't refined. At q = (0, 0.5, 0), q = (0, 0.5, 0.5), q = (0.5, 0.5, 0) and q = (0.5, 0.5, 0.5) in the reciprocal axes of the cell that is given, where a distortion would double the primitive cell, the phonons are merely interpolated, so an instability there could be missed.", "The remaining notes are on the crystal's structure and ground state.", "Learned potentials relaxed some other structures of this formula and put them higher, and DFT didn't calculate them, so one may still be lower."]}, "run_times": {"this_property": ["r²SCAN single point, 2 runs (8 atoms): 7 s (48 k-points) and 27 s (480 k-points) on 4 vCPUs (Intel Xeon).", "r²SCAN relaxation (8 atoms, 192 k-points, 5 steps): 19 s on 16 vCPUs (Intel Xeon).", "r²SCAN DFPT electron–phonon coupling with its ground state, Boltzmann resistivity and Eliashberg equations (8 atoms, 216 k-points, 8-point q-mesh, 4,096-point fine k- and q-mesh): 47 min on 60 vCPUs (Intel Xeon).", "Together these used 47 vCPU-hours."]}}